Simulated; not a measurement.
{"formula": "Fr2TlBr3", "space_group": "C2/m", "property": "relaxed structure and formation energy", "method": {"name": "r²SCAN+rVV10", "program": "our DFT code", "known_error": "On compounds with a large volume per atom in our tests, it missed measured formation enthalpies by 0.06 eV per atom and volumes by 1.7% on average."}, "notes": ["The values with spin–orbit coupling rest on a further run, with no atom moved. All the others leave it out. In our tests on six compounds, our DFT code and VASP differed by 0.01 eV per atom on average in the coupling's effect on the formation energy.", "The hull is built from a list of measured and predicted phases of these elements, in the same method. Most of those were relaxed by a learned potential and then loosely by DFT, which in a few left the potential's cell as it was.", "A label such as Fr1 counts that element's sites, in the structure's order.", "The formation energy is relative to bcc Fr (a calculated form, as the solid has never been made), hcp Tl and solid Br₂.", "Our list of phases has no other structure of this formula, so none was compared.", "Nearly all the compounds of Fr from which the hull is built are copies of like elements' compounds, so a missing competing phase is likelier than usual.", "Francium has no stable isotope, so this crystal is radioactive.", "Without spin–orbit coupling, the gap in r²SCAN+rVV10 of a halide of Tl or Pb is typically about 10% too narrow.", "With spin–orbit coupling a gap in r²SCAN+rVV10 is usually too narrow, so it needn't be nearer the real one than the gap without."], "structure": {"cell": {"a": 8.693, "b": 15.005, "c": 8.711, "beta": 109.41}, "sites": [["Fr", "2a", 0, 0, 0], ["Fr", "2d", 0, 0.5, 0.5], ["Fr", "4g", 0, 0.3412, 0], ["Tl", "4h", 0, 0.1688, 0.5], ["Br", "4i", 0.2189, 0, 0.7209], ["Br", "8j", 0.2453, 0.1766, 0.2675]], "relaxed_in": "r²SCAN+rVV10", "before_relaxation": {"source": "a guess, made by putting other elements into another crystal's structure, with its cell estimated from like compounds, by learned potentials and a fit to DFT's volumes", "space_group": "C2/m", "cell": {"a": 8.836, "b": 15.308, "c": 8.807, "beta": 109.62}, "sites": [["Fr", "2a", 0, 0, 0], ["Fr", "2d", 0, 0.5, 0.5], ["Fr", "4g", 0, 0.3368, 0], ["Tl", "4h", 0, 0.1687, 0.5], ["Br", "4i", 0.2298, 0, 0.7321], ["Br", "8j", 0.2487, 0.1746, 0.2655]]}}, "values": {"formation_energy_eV_per_atom": -1.586, "energy_above_hull_meV_per_atom": 61, "band_gap_eV": 3.86, "gap_is_direct": false, "least_direct_gap_eV": 3.89, "density_g_per_cm3": 5.52, "volume_Å3_per_atom": 44.65, "magnetic_order": "none", "formation_energy_with_spin_orbit_eV_per_atom": -1.557, "band_gap_with_spin_orbit_eV": 3.64, "least_direct_gap_with_spin_orbit_eV": 3.66, "dimensions_of_bonding": 3, "is_polar": false, "nearest_neighbours_Å": {"Tl–Br": 3.36, "Fr–Br": 3.55}, "neighbours": {"Fr1": "6 Br (2 at 3.55 and 4 at 3.70 Å) [FrBr₆ octahedron, angles 84 to 96°]", "Fr2": "6 Br (2 at 3.58 and 4 at 3.61 Å) [FrBr₆ octahedron, angles 84 to 96°]", "Fr3": "6 Br (2 at 3.57, 2 at 3.69 and 2 at 3.72 Å) [FrBr₆ octahedron, angles 84 to 100°]", "Tl": "6 Br (2 at 3.36, 2 at 3.38 and 2 at 3.40 Å) [TlBr₆ octahedron, angles 82 to 93°]", "Br1": "2 Tl at 3.36 Å and 4 Fr (1 at 3.55, 1 at 3.58 and 2 at 3.69 Å)", "Br2": "2 Tl at 3.38 and 3.40 Å and 4 Fr at 3.57 to 3.72 Å"}, "lowest_mixture_of_other_formulas": [{"formula": "FrBr", "space_group": "Pm-3m", "share_of_atoms": 0.667, "formation_energy_eV_per_atom": -1.992, "structure_is_by_analogy": true}, {"formula": "TlBr", "space_group": "Pm-3m", "share_of_atoms": 0.333, "formation_energy_eV_per_atom": -0.954, "structure_is_from": "the Materials Project"}], "energy_above_that_mixture_meV_per_atom": 61}, "notes_on_the_results": {"notes": ["DFT reaches this structure both by itself and after a learned potential has taken the relaxation's first steps. No distortion of lower symmetry was looked for, except any that an order of spins or orbitals brings, so the crystal may be unstable against one.", "Through its 6 Br, Tl shares edges with 3 Tl. That count leaves out Fr.", "The relaxed crystal is itself among the listed phases, one built by analogy with a form of Cs₂TlBr₃.", "No moments survive from a start with parallel spins.", "The band gap is indirect, from a point near k = (0.17, 0, −0.17) to the zone-boundary point k = (0, 0, 0.5). The least direct gap lies at the zone-boundary point k = (0, 0, 0.5). Here k is in the reciprocal axes of the conventional cell."]}, "run_times": {"relaxation_and_ground_state": ["The learned potential PET-MAD, first guess at the structure, which DFT may not use (12 atoms): 19 s on 4 vCPUs (Intel Xeon).", "Our DFT code, r²SCAN+rVV10 single point, 2 runs (12 atoms, 3×3×3 k-mesh, spin-polarised): 31 to 32 s each on 16 vCPUs (Intel Xeon).", "Our DFT code, r²SCAN+rVV10 single point (12 atoms, 16 k-points): 36 s on 4 vCPUs (Intel Xeon).", "Our DFT code, r²SCAN+rVV10 relaxation, 4 runs (12 atoms): from 33 s (18 k-points, 4 steps) to 2.9 min (3×3×3 k-mesh, 11 steps) on 16 vCPUs (Intel Xeon), summing to 4.7 min.", "Our DFT code, r²SCAN+rVV10 single point with band energies, 2 runs (12 atoms, 3×3×3 k-mesh): 10 s (bands at 33 k-points) and 22 s (bands at 51 k-points) on 16 vCPUs.", "Our DFT code, r²SCAN+rVV10+SOC single point with band energies, 2 runs (12 atoms, 16 k-points): 62 s (bands at 11 k-points) and 14 min (with a search for the band edges over many further k-points) on 16 vCPUs (Intel Xeon).", "Together these used 5.7 vCPU-hours."]}}